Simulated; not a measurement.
{"case": "Pd in place of Ni at the interface of NiSi₂(111) on Si(111), type B", "method": "The results below are calculated by density functional theory, and not measured. Each follows the name of its functional. The learned potential PET-MAD relaxed 97 starting structures. From its lowest, r²SCAN in our DFT code (PAW, 500 eV, Gaussian smearing of 0.1 eV) relaxed 11 to 0.02 eV/Å on a shifted 3×3 k-mesh, and gave the listed sites' values on 6×6. The slab has a dipole correction. Its two ends are held, at the distance that PET-MAD's relaxation or else the clean cell gave, unless r²SCAN's stress across it was over 0.3 GPa and so reset that. HSE06, also in our DFT code, ran on the whole cell at r²SCAN's structures. Its value is its difference from r²SCAN on 4×4, added to r²SCAN's. Taking that on 3×3 instead moves the energies and shifts that are given by up to 0.03 eV. For 2 of HSE06's sites our DFT code warned that a state with a gap or unpaired electrons might lie lower, which wasn't pursued. Band edges are the bulk crystal's in the same functional, placed in the cell by the potential at its atoms. For the lower density, only each region's lowest site, and any undistorted rival of a distorted one, were relaxed again by r²SCAN in a wider cell, with spin where they had it and values on 3×3. The meshes leave a change of under about 0.03 eV between the densities unresolved. A site has spin only where a moment is given. Nothing has spin–orbit coupling.", "check_against_measurements": "This method failed its check against measurements: r²SCAN missed 14 segregation and partition energies at silicides and germanides by 0.46 eV (root mean square), against 0.28 eV for guessing zero, though nearly all of those rest on one study each and about half weren't at equilibrium. Its shifts at the lowest site missed 22 measured changes in the effective barrier, mostly at unknown densities of dopant, by 0.26 eV, against 0.29 eV for guessing no change, and had the right sign for only 11 of the 15 that were 0.1 eV or more. No measurement tested the segregation energy from the semiconductor's interior, which site is lowest, the barriers themselves, or any value in HSE06 or at the lower density.", "numerical_checks": "In 24 cases at contacts, r²SCAN single points in VASP came within 0.08 eV of our DFT code's for one segregation energy each and any shift, and a finer k-mesh moved those by up to 0.04 eV. A longer search found no lower site for that energy but for a form of Se in Si that only a dense sheet can take. A slab thinner by a fifth moved four dopants' energies at one contact by up to 0.07 eV from the semiconductor's interior and 0.13 eV from the metal's.", "limits": "This is one ordered interface at 0 K, with one dopant atom in each cell. It has no steps, dislocations, vacancies, clusters or second phases, which can dominate a real sample, and nothing tests whether so much of the dopant would dissolve.", "interface": "Calculated figures here are r²SCAN's, unless another method is named. NiSi₂ (fluorite type, space group Fm-3m, with a = 5.39 Å before straining) is laid with its (111) face on Si(111), and its [−1 0 1] direction along the semiconductor's [1 0 −1]. The semiconductor has r²SCAN's own lattice, and the contact is strained to fit it, by +1.1% both along that direction and across it. That leaves it under a mean tension of 2.2 GPa, which a relaxed film lacks. That stress lowers a dopant's energy inside the contact by about 0.07 eV for each 5 Å³ that it adds, and does the opposite for one that shrinks the crystal. The Si ends in a plane of 4 Si. The next plane has 4 Si, and the one over it 4 Ni. The bonds from the semiconductor to the contact, up to 1.2 times the sum of the covalent radii, are 4 Si–Si of 2.36 Å. In type B the silicide is turned by 180° about the normal. Each Ni atom at the interface has seven Si neighbours. The slab has 29 Å of the semiconductor under 14 Å of the contact. The contact's far face is held on the strained crystal's sites, and is bare. Hydrogen closes every bond of the semiconductor's far face. The learned potential PET-MAD searched over where each crystal ends and how the two lie, with single atoms of Ni and Si added or removed, and r²SCAN relaxed 3 of its lowest structures. The lowest with no twin inside the Si was taken. Short anneals with that potential then found no lower arrangement of the same atoms. The search may have missed a lower structure, and kept only abrupt ones, so any mixing or further reaction of the two crystals is left out. The structure wasn't compared with a measured one.", "definitions": "The segregation energy is that of the cell with Pd on the lowest site found at the interface, less that with it on the lowest found in one side's interior, both in place of Ni. It is negative where the dopant prefers the interface, which reaches from about 3.1 Å under the boundary to 3.4 Å over it. The boundary is the height at which Si, below, meets NiSi₂. The energies in sites count from that lowest site at the interface. Every cell is neutral and has one dopant, so in an interior too the dopants form a sheet. Its carriers can pass to the other side, 1 to 2 nm away, so that reference isn't a bulk crystal's at a set Fermi level. The shift is the doped cell's barrier for electrons less the clean cell's, from the electrostatic potential at the deep atoms of each side, so that it includes any band bending in the first 1 to 2 nm. The barrier for holes changes by as much the other way. A barrier lies between the Fermi level and a band edge of bulk Si, and is negative where the Fermi level is in that band. Pd was also tried in place of Si or as an interstitial, with DFT only where the potential put that near the lowest. Sites that replace different atoms are compared at the chemical potentials that the crystals Si and NiSi₂ set.", "warnings": ["Some of these results are doubtful; see the notes after them."], "dopant_density_in_1e14_per_cm2": 1.95, "segregation_energy_eV": {"from the interior of NiSi₂": {"r2SCAN": -0.32, "HSE06": -0.24}}, "electron_barrier_shift_eV": {"r2SCAN": -0.04, "HSE06": -0.04}, "lowest_site_at_the_interface": {"relaxed_in": "r2SCAN", "place": "the second atomic layer of NiSi₂", "sort": "in place of Ni", "height_over_the_boundary_A": 1.9, "neighbours": "7 Si at 2.37 to 2.48 Å", "replaces_atom": 80}, "barriers_eV": {"r2SCAN": {"clean": {"for electrons": 0.69, "for holes": 0.09}, "doped": {"for electrons": 0.65, "for holes": 0.13}}, "HSE06": {"clean": {"for electrons": 0.87, "for holes": 0.28}, "doped": {"for electrons": 0.83, "for holes": 0.32}}}, "at_a_lower_density_in_r2SCAN": {"dopant_density_in_1e14_per_cm2": 0.49, "segregation_energy_eV": {"from the interior of NiSi₂": -0.31}, "electron_barrier_shift_eV": -0.01, "neighbours_at_the_interface": "7 Si at 2.37 to 2.49 Å"}, "over_all_sorts_of_site_in_r2SCAN": {"lowest_sort": {"at the interface": "in place of Ni", "inside Si": "as an interstitial", "inside NiSi₂": "in place of Si"}, "segregation_energy_eV": {"from the interior of Si": -1.32, "from the interior of NiSi₂": 0.1}, "electron_barrier_shift_eV": -0.04}, "sites": [{"relaxed_in": "r2SCAN", "place": "the interior of Si", "sort": "as an interstitial", "height_over_the_boundary_A": -15.9, "neighbours": "7 Si at 2.39 to 2.71 Å", "counts_as_the_interface": false, "energy_eV": {"r2SCAN": 1.32}, "raises_the_upper_ends_levels_against_the_lowers_by_eV": {"r2SCAN": 0.14}}, {"relaxed_in": "r2SCAN", "place": "the interior of Si", "sort": "as an interstitial", "height_over_the_boundary_A": -12.8, "neighbours": "7 Si at 2.39 to 2.71 Å", "counts_as_the_interface": false, "energy_eV": {"r2SCAN": 1.32}}, {"relaxed_in": "r2SCAN", "place": "the second atomic layer of NiSi₂", "sort": "in place of Ni", "height_over_the_boundary_A": 1.9, "neighbours": "7 Si at 2.37 to 2.48 Å", "replaces_atom": 80, "counts_as_the_interface": true, "energy_eV": {"r2SCAN": 0.0, "HSE06": 0.0}, "electron_barrier_shift_eV": {"r2SCAN": -0.04, "HSE06": -0.04}}, {"relaxed_in": "r2SCAN", "place": "the interior of NiSi₂", "sort": "in place of Si", "height_over_the_boundary_A": 7.3, "neighbours": "4 Ni at 2.52 to 2.56 Å and 6 Si at 2.60 to 2.64 Å", "replaces_atom": 105, "counts_as_the_interface": false, "energy_eV": {"r2SCAN": 0.01}}, {"relaxed_in": "r2SCAN", "place": "the interior of NiSi₂", "sort": "in place of Ni", "height_over_the_boundary_A": 8.0, "neighbours": "8 Si at 2.44 to 2.45 Å", "replaces_atom": 107, "counts_as_the_interface": false, "energy_eV": {"r2SCAN": 0.32, "HSE06": 0.24}}, {"relaxed_in": "r2SCAN", "place": "the interior of NiSi₂", "sort": "in place of Si", "height_over_the_boundary_A": 8.8, "neighbours": "4 Ni at 2.50 to 2.54 Å and 6 Si at 2.60 to 2.62 Å", "replaces_atom": 109, "counts_as_the_interface": false, "energy_eV": {"r2SCAN": -0.1}, "raises_the_upper_ends_levels_against_the_lowers_by_eV": {"r2SCAN": 0.1}}], "change_in_an_electrons_potential_energy": {"about": "In r²SCAN, with the dopant on that lowest site: the median over the other atoms in slices of 4 Å, against the deep atoms of Si.", "height_over_the_boundary_A": [-30, -27, -22, -17, -14, -10, -6, -2, 2, 6, 10, 14], "eV": [0.0, 0.0, 0.0, 0.0, 0.0, 0.0, 0.0, 0.01, 0.0, 0.01, 0.04, 0.04]}, "structures": {"about": "Cartesian positions in Å, both relaxed in r²SCAN. The doped one has the lowest site at the interface, and began from PET-MAD's relaxed structure. Atoms count from 1.", "cell": [[7.6993, 0.0, 0.0], [-3.8496, 6.6678, 0.0], [0.0, 0.0, 59.7085]], "boundary_z": 38.21, "held_atoms": [1, 2, 8, 9, 15, 16, 22, 23, 29, 30, 31, 32, 111, 113, 114, 121, 123, 124, 131, 133, 134, 141, 143, 144], "clean": ["Si 3.845 2.228 7.995", "Si 5.770 3.340 8.754", "Si -1.931 3.341 11.108", "Si -0.007 4.453 11.895", "Si -0.009 4.453 14.251", "Si 1.916 5.565 15.037", "Si 1.914 5.565 17.394", "Si 1.922 5.563 7.995", "Si -0.003 0.006 8.755", "Si 7.693 0.007 11.109", "Si 1.918 1.119 11.895", "Si 1.916 1.119 14.252", "Si 3.841 2.231 15.037", "Si 3.839 2.231 17.394", "Si -0.003 2.229 7.996", "Si 1.921 3.341 8.756", "Si 1.919 3.341 11.110", "Si 3.843 4.453 11.896", "Si 3.841 4.453 14.252", "Si -1.934 5.565 15.037", "Si -1.935 5.565 17.394", "Si -1.929 5.562 7.995", "Si 3.846 0.006 8.754", "Si 3.843 0.007 11.109", "Si 5.767 1.119 11.895", "Si 5.766 1.119 14.251", "Si -0.009 2.231 15.037", "Si -0.011 2.231 17.394", "H 3.842 2.230 6.500", "H 1.920 5.561 6.500", "H 0.000 2.229 6.501", "H -1.929 5.562 6.500", "Si 7.688 0.009 18.180", "Si 7.686 0.010 20.537", "Si 1.911 1.121 21.322", "Si 1.910 1.122 23.679", "Si 3.834 2.234 24.465", "Si 3.832 2.234 26.822", "Si 5.756 3.346 27.607", "Si 5.755 3.346 29.964", "Si -0.020 4.458 30.750", "Si -0.023 4.459 33.107", "Si 1.902 5.571 33.892", "Si 5.763 3.343 18.180", "Si -1.938 3.343 20.537", "Si -0.013 4.455 21.322", "Si -0.015 4.456 23.679", "Si 1.909 5.567 24.465", "Si 1.907 5.568 26.822", "Si 7.681 0.012 27.607", "Si 7.680 0.012 29.964", "Si 1.905 1.124 30.750", "Si 1.902 1.125 33.107", "Si 3.826 2.237 33.892", "Si 3.839 0.009 18.180", "Si 3.837 0.010 20.537", "Si 5.761 1.121 21.322", "Si 5.759 1.122 23.679", "Si -0.016 2.233 24.465", "Si -0.018 2.234 26.822", "Si 1.907 3.346 27.607", "Si 1.905 3.346 29.964", "Si 3.829 4.458 30.750", "Si 3.827 4.459 33.107", "Si -1.948 5.571 33.892", "Si 1.914 3.343 18.180", "Si 1.912 3.344 20.536", "Si 3.836 4.455 21.322", "Si 3.834 4.456 23.679", "Si -1.941 5.567 24.465", "Si -1.943 5.568 26.822", "Si 3.831 0.012 27.607", "Si 3.830 0.012 29.964", "Si 5.754 1.124 30.750", "Si 5.752 1.125 33.107", "Si -0.023 2.237 33.892", "Si 1.907 5.567 36.251", "Si 7.682 0.010 37.032", "Si 7.652 0.027 39.392", "Ni 1.877 5.584 40.234", "Si 1.863 5.592 42.462", "Si 1.875 1.140 40.777", "Ni -0.063 4.481 43.215", "Si 3.831 2.233 36.251", "Si 5.757 3.344 37.032", "Si 5.728 3.361 39.393", "Ni 3.802 2.250 40.234", "Si 3.788 2.258 42.462", "Si -0.050 4.474 40.777", "Ni 1.862 1.147 43.215", "Si -1.943 5.567 36.251", "Si 3.832 0.010 37.032", "Si 3.803 0.027 39.393", "Ni -1.973 5.584 40.235", "Si -1.987 5.591 42.462", "Si 5.725 1.140 40.777", "Ni 3.787 4.481 43.215", "Si -0.018 2.233 36.251", "Si 1.907 3.344 37.032", "Si 1.878 3.361 39.392", "Ni -0.048 2.250 40.234", "Si -0.062 2.258 42.462", "Si 3.800 4.474 40.777", "Ni 5.712 1.147 43.215", "Si 5.732 1.135 45.525", "Si 1.866 3.367 43.935", "Ni 3.811 0.021 46.274", "Si 3.834 0.008 48.603", "Si -0.035 2.242 47.041", "Ni -1.935 5.562 49.360", "Si -1.929 5.558 51.691", "Si 5.766 1.115 50.157", "Ni 3.845 4.446 52.450", "Si 3.846 0.001 53.209", "Si 3.808 4.469 45.525", "Si 3.790 0.034 43.935", "Ni 1.886 3.355 46.274", "Si 1.909 3.342 48.603", "Si -1.960 5.576 47.041", "Ni -0.011 2.228 49.360", "Si -0.004 2.224 51.691", "Si 3.842 4.449 50.157", "Ni 5.770 1.112 52.450", "Si 1.921 3.335 53.209", "Si 1.883 1.135 45.525", "Si 5.715 3.368 43.935", "Ni 7.661 0.022 46.274", "Si 7.684 0.008 48.603", "Si 3.814 2.242 47.041", "Ni 1.914 5.561 49.360", "Si 1.920 5.558 51.691", "Si 1.917 1.115 50.157", "Ni -0.004 4.446 52.450", "Si 7.695 0.001 53.209", "Si -0.042 4.468 45.525", "Si 7.640 0.033 43.935", "Ni 5.736 3.355 46.274", "Si 5.759 3.342 48.603", "Si 1.890 5.576 47.041", "Ni 3.839 2.228 49.360", "Si 3.845 2.224 51.691", "Si -0.008 4.449 50.157", "Ni 1.921 1.112 52.450", "Si 5.771 3.335 53.209"], "doped": ["Si 3.845 2.228 7.898", "Si 5.770 3.340 8.657", "Si -1.932 3.342 11.013", "Si -0.008 4.454 11.801", "Si -0.010 4.455 14.158", "Si 1.914 5.567 14.944", "Si 1.912 5.568 17.302", "Si 1.922 5.563 7.899", "Si -0.003 0.006 8.658", "Si 7.693 0.008 11.013", "Si 1.917 1.120 11.801", "Si 1.915 1.121 14.158", "Si 3.839 2.233 14.944", "Si 3.836 2.234 17.302", "Si -0.003 2.229 7.899", "Si 1.921 3.341 8.660", "Si 1.918 3.342 11.015", "Si 3.843 4.454 11.801", "Si 3.840 4.455 14.158", "Si -1.935 5.567 14.944", "Si -1.938 5.568 17.302", "Si -1.929 5.562 7.898", "Si 3.846 0.006 8.658", "Si 3.843 0.008 11.013", "Si 5.767 1.120 11.800", "Si 5.765 1.121 14.157", "Si -0.011 2.233 14.944", "Si -0.013 2.234 17.302", "H 3.842 2.230 6.403", "H 1.920 5.561 6.404", "H 0.000 2.229 6.404", "H -1.929 5.562 6.403", "Si 7.685 0.012 18.088", "Si 7.683 0.013 20.446", "Si 1.908 1.125 21.233", "Si 1.905 1.126 23.591", "Si 3.829 2.238 24.377", "Si 3.826 2.240 26.735", "Si 5.750 3.351 27.524", "Si 5.748 3.352 29.884", "Si -0.025 4.466 30.665", "Si -0.028 4.469 33.023", "Si 1.893 5.578 33.826", "Si 5.760 3.346 18.088", "Si -1.941 3.347 20.446", "Si -0.017 4.459 21.232", "Si -0.020 4.460 23.590", "Si 1.904 5.572 24.377", "Si 1.901 5.574 26.734", "Si 7.675 0.018 27.520", "Si 7.673 0.019 29.877", "Si 1.897 1.131 30.665", "Si 1.893 1.133 33.023", "Si 3.820 2.246 33.802", "Si 3.836 0.012 18.088", "Si 3.833 0.013 20.446", "Si 5.757 1.125 21.233", "Si 5.754 1.126 23.590", "Si -0.021 2.239 24.377", "Si -0.024 2.240 26.735", "Si 1.900 3.351 27.520", "Si 1.898 3.353 29.878", "Si 3.820 4.466 30.665", "Si 3.815 4.469 33.022", "Si -1.957 5.576 33.803", "Si 1.911 3.346 18.088", "Si 1.908 3.347 20.446", "Si 3.832 4.459 21.232", "Si 3.829 4.460 23.590", "Si -1.946 5.572 24.377", "Si -1.948 5.573 26.735", "Si 3.825 0.018 27.520", "Si 3.823 0.019 29.878", "Si 5.747 1.128 30.665", "Si 5.743 1.128 33.023", "Si -0.035 2.246 33.803", "Si 1.895 5.575 36.195", "Si 7.681 0.027 36.948", "Si 7.733 0.091 39.306", "Pd 1.864 5.596 40.140", "Si 1.858 5.598 42.515", "Si 1.861 1.152 40.788", "Ni -0.073 4.483 43.212", "Si 3.824 2.245 36.159", "Si 5.744 3.356 36.955", "Si 5.716 3.371 39.322", "Ni 3.780 2.256 40.200", "Si 3.786 2.263 42.440", "Si -0.133 4.446 40.777", "Ni 1.859 1.151 43.200", "Si -1.955 5.575 36.160", "Si 3.809 0.027 36.949", "Si 3.697 0.092 39.306", "Ni -1.985 5.606 40.200", "Si -1.989 5.596 42.440", "Si 5.711 1.232 40.777", "Ni 3.788 4.484 43.207", "Si -0.034 2.245 36.159", "Si 1.895 3.339 36.948", "Si 1.866 3.265 39.305", "Ni -0.054 2.258 40.203", "Si -0.063 2.262 42.442", "Si 3.859 4.444 40.775", "Ni 5.708 1.162 43.212", "Si 5.735 1.140 45.523", "Si 1.861 3.367 43.930", "Ni 3.814 0.021 46.269", "Si 3.837 0.008 48.602", "Si -0.036 2.244 47.040", "Ni -1.932 5.563 49.360", "Si -1.929 5.558 51.691", "Si 5.768 1.114 50.155", "Ni 3.845 4.446 52.450", "Si 3.846 0.001 53.209", "Si 3.811 4.469 45.521", "Si 3.782 0.042 43.929", "Ni 1.887 3.355 46.268", "Si 1.911 3.341 48.602", "Si -1.960 5.580 47.040", "Ni -0.008 2.227 49.359", "Si -0.004 2.224 51.691", "Si 3.844 4.449 50.155", "Ni 5.770 1.112 52.450", "Si 1.921 3.335 53.209", "Si 1.886 1.135 45.517", "Si 5.711 3.374 43.943", "Ni 7.663 0.023 46.268", "Si 7.686 0.008 48.602", "Si 3.813 2.243 47.040", "Ni 1.918 5.560 49.358", "Si 1.920 5.558 51.691", "Si 1.918 1.115 50.156", "Ni -0.004 4.446 52.450", "Si 7.695 0.001 53.209", "Si -0.044 4.467 45.524", "Si 7.641 0.043 43.930", "Ni 5.735 3.357 46.279", "Si 5.759 3.343 48.607", "Si 1.890 5.578 47.037", "Ni 3.840 2.226 49.360", "Si 3.845 2.224 51.691", "Si -0.005 4.449 50.155", "Ni 1.921 1.112 52.450", "Si 5.771 3.335 53.209"]}, "notes_on_the_results": {"warnings": ["Inside NiSi₂, r²SCAN puts Pd 0.42 eV lower in place of Si, so the main value from there isn't counted from its lowest site."]}, "run_times": ["r²SCAN relaxation in our DFT code, 12 runs (144 to 145 atoms): 101 to 290 s each on 16 vCPUs (AMD EPYC).", "search of the dopant's sites with the learned potential PET-MAD (144 atoms): 242 s on 16 vCPUs (Intel Xeon).", "r²SCAN single point in our DFT code, 17 runs (2 to 145 atoms): 3 to 431 s each on 16 vCPUs (AMD EPYC).", "HSE06 single point in our DFT code, 6 runs (144 atoms): 209 to 360 s each on 32 vCPUs (AMD EPYC).", "r²SCAN relaxation in our DFT code, 3 runs (576 atoms): 532 to 811 s each on 60 vCPUs (Intel Xeon).", "r²SCAN single point in our DFT code, 3 runs (576 atoms): 791 to 844 s each on 60 vCPUs (Intel Xeon).", "r²SCAN band edges of a bulk crystal in our DFT code, 2 runs (2 atoms): 5 s each on 16 vCPUs (AMD EPYC).", "HSE06 band edges of a bulk crystal in our DFT code (2 atoms): 7 s on 16 vCPUs (AMD EPYC)."]}